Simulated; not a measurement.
{"formula": "BaSrPt2As2", "space_group": "P-3m1", "property": "Bader charges", "method": {"name": "r²SCAN+rVV10, with Bader's analysis of the density", "program": "our DFT code", "known_error": "In our tests on over 100 crystals, our DFT code's and VASP's mean charges of an element differed by 0.01 e in the median, and by about 0.3 e at most, in perchlorates, where our DFT code's match a calculation with all the electrons."}, "notes": ["A Bader charge is not an oxidation state: in a salt it's usually smaller, and in an alloy it also counts how the atoms share the space.", "Our own script averages the atoms' charges, and gives any maximum of the density on a bond between two like atoms of a non-metal or metalloid to those atoms.", "Electrons between the atoms, as in an electride, count as an atom's unless the density has a maximum there.", "The values leave out spin–orbit coupling."], "structure": {"cell": {"a": 4.278, "c": 9.256}, "sites": [["Ba", "1a", 0, 0, 0], ["Sr", "1b", 0, 0, 0.5], ["Pt", "2d", "1/3", "2/3", 0.263], ["As", "2d", "1/3", "2/3", 0.7422]], "relaxed_in": "r²SCAN+rVV10", "starting_structure": "a calculated one from the Alexandria database"}, "values": {"mean_charges_e": {"Ba": 1.33, "Sr": 1.45, "Pt": -0.9, "As": -0.49}, "mean_basin_volumes_Å3": {"Ba": 25.9, "Sr": 18.4, "Pt": 27.2, "As": 24.0}}, "ground_state": {"method": "r²SCAN+rVV10", "program": "our DFT code", "energy_above_hull_meV_per_atom": 23, "magnetic_order": "none"}, "run_times": {"this_property": ["Our DFT code, r²SCAN+rVV10 single point with Bader charges (6 atoms, 882 k-points): 23 s on 4 vCPUs (AMD EPYC)."]}}